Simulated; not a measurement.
{"material": "Cu(001) on C-ended W₂C(110) (ζ-Fe₂N structure)", "family": "metal films on conducting carbides and nitrides", "design": {"metal": "Cu(001)", "substrate": "W2C(110):C"}, "interface": "Cu(001) on C-ended W₂C(110) (ζ-Fe₂N structure)", "metal_structure": "fcc", "model": "A clean film on a clean face, at 0 K. It is strained to a common cell with at least six of its atoms to a layer, and never to a smaller one or a multiple of that, even where the two lattices match, so it usually meets the face at many different sites. The work of adhesion is the work to part them, or twice the metal's surface energy if that is less. The contact angle follows from it by the Young–Dupré equation.", "method": "r²SCAN+rVV10 with PAW at 450 eV, in the DFT code. The learned potential PET-MAD searched for the face's reconstruction and the film's placing, and DFT relaxed the lowest that it found, with the ceramic's lower half held and the film's outer layers rigid. There is no dipole correction. Each material's crystal and surface energy, and an insulator's band edges, were calculated once beforehand, and aren't among this design's timed runs.", "check_against_measurements": {"summary": "The work of adhesion was compared with published wetting, mostly read at second hand (Samsonov 1980, Xiao 1996, Nicholas 1998, Frage 2002, and others). Nearly all is of liquid drops, whose works were divided by 0.78, the median ratio of the liquids' measured tensions to the calculated surface energies. Only six pairs on these crystals were scored, too few for a verdict. Changes between Ag, Cu, Co and Ni on TiN were 0.89 J/m² off, against 1.68 for predicting none. The one change of substrate was 2.7 J/m² off, against a single doubtful angle for Co on ZrN, so the least change is supported only for a change of metal. On TiN and TiC, Ag, Cu, Co and Sn came out 0.5 to 1.2 J/m² too high. Pairs that reacted in the laboratory or were disputed were left out, though some are allowed here, such as Co on TiC. The angle was not scored, and the height is unchecked. Those six are all on the rock salt structure. Two that were found later, Cu on Mo₂C and Ag on Ti₂SnC, were missed by 0.1 and 0.2 J/m². The second was calculated to wet fully, so its value is just twice silver's surface energy. The other structures are unchecked, as are films of Sb, Bi and compounds.", "properties": {"work of adhesion": {"bar": "missed, with an error in a change of 1.30 J/m² where at most 0.45 was allowed, on 4 independent changes where 8 were needed", "least_change_taken_as_resolved": "1.5 J/m²"}}}, "warnings": ["This face's ending names its highest atoms, or an ionic crystal's highest cation, which needn't make up its whole outer plane."], "work_of_adhesion_J_per_m2": 2.87, "work_to_part_J_per_m2": 2.87, "work_to_part_before_sides_relax_J_per_m2": 3.21, "work_to_part_by_PET_MAD_J_per_m2": 2.33, "given_back_as_sides_relax_J_per_m2": {"film": 0.16, "ceramic": 0.19}, "contact_angle_degrees": 65, "metal_surface_energy_J_per_m2": 2.02, "ceramic_surface_energy_mean_of_both_faces_J_per_m2": 3.34, "first_layer_above_highest_ceramic_atom_angstrom": 1.83, "first_layer_to_nearest_ceramic_atom": {"Cu–W": {"least_angstrom": 2.43, "mean_angstrom": 2.67, "film_atoms": 6, "film_atoms_near_the_least": 5, "near_means_within_angstrom": 0.35}, "Cu–C": {"least_angstrom": 1.94, "mean_angstrom": 2.5, "film_atoms": 6, "film_atoms_near_the_least": 2, "near_means_within_angstrom": 0.35}}, "in_the_top_angstrom_of_a_cell_of_the_bare_face": "4 C and 2 W", "area_angstrom2": 39.9, "film_principal_strains": [0.0316, 0.0166], "angle_as_laid_between_film_shortest_in_plane_bond_and_face_shortest_repeat_degrees": 0.0, "k_mesh": [5, 3, 1], "crystals": ["W₂C is indexed in Pbcn, with a = 4.710 Å, b = 6.064 Å, c = 5.195 Å, as DFT relaxed it. It started from the Materials Project's entry mp-2034, which PET-MAD relaxed first."], "structure_relaxed_by_PET_MAD": {"cell_angstrom": [[0.0, -5.195, 0.0], [7.679, 0.0, 0.0], [0.0, 0.0, 28.35]], "elements": ["W", "W", "C", "C", "C", "C", "W", "W", "W", "W", "W", "W", "W", "W", "C", "C", "C", "C", "W", "W", "W", "W", "W", "W", "W", "W", "C", "C", "C", "C", "W", "W", "W", "W", "W", "W", "Cu", "Cu", "Cu", "Cu", "Cu", "Cu", "Cu", "Cu", "Cu", "Cu", "Cu", "Cu", "Cu", "Cu", "Cu", "Cu", "Cu", "Cu", "Cu", "Cu", "Cu", "Cu", "Cu", "Cu"], "positions_angstrom": [[2.905, -2.111, 15.524], [6.778, -0.479, 15.51], [1.019, -1.267, 15.674], [4.879, -1.362, 15.733], [3.676, -3.937, 14.937], [7.529, -3.863, 14.882], [1.751, -4.735, 14.694], [5.587, -3.079, 14.708], [4.391, -0.4, 13.892], [0.534, -2.218, 13.834], [3.233, -3.016, 12.924], [7.06, -4.785, 12.9], [2.031, -0.402, 12.024], [5.86, -2.197, 12.022], [3.955, -1.284, 11.988], [0.117, -1.315, 11.962], [6.629, -3.896, 11.037], [2.794, -3.893, 11.046], [4.705, -4.766, 11.038], [0.87, -3.032, 11.02], [7.377, -0.422, 10.085], [3.537, -2.176, 10.085], [6.082, -3.032, 9.182], [2.242, -4.761, 9.183], [4.942, -0.327, 8.243], [1.103, -2.272, 8.242], [6.859, -1.285, 8.284], [3.019, -1.313, 8.284], [3.2, -4.058, 5.502], [7.039, -3.735, 5.5], [0.01, -4.768, 7.279], [3.85, -3.025, 7.279], [2.428, -0.471, 6.526], [6.268, -2.126, 6.526], [1.415, -3.071, 5.757], [5.256, -4.722, 5.756], [5.741, -4.21, 17.543], [3.132, -4.132, 17.43], [8.278, -4.134, 17.405], [5.647, -6.861, 17.551], [3.19, -6.731, 17.896], [8.341, -6.764, 17.563], [7.017, -5.486, 19.252], [4.489, -5.416, 19.355], [1.855, -5.391, 19.329], [7.013, -2.877, 19.267], [4.476, -2.936, 19.347], [1.844, -2.911, 19.315], [5.729, -4.168, 21.069], [3.17, -4.168, 21.069], [8.289, -4.168, 21.069], [5.729, -6.765, 21.069], [3.17, -6.765, 21.069], [8.289, -6.765, 21.069], [7.009, -5.467, 22.85], [4.45, -5.467, 22.85], [1.89, -5.467, 22.85], [7.009, -2.869, 22.85], [4.45, -2.869, 22.85], [1.89, -2.869, 22.85]]}, "structure_relaxed_by_DFT": {"cell_angstrom": [[0.0, -5.195, 0.0], [7.679, 0.0, 0.0], [0.0, 0.0, 28.35]], "elements": ["W", "W", "C", "C", "C", "C", "W", "W", "W", "W", "W", "W", "W", "W", "C", "C", "C", "C", "W", "W", "W", "W", "W", "W", "W", "W", "C", "C", "C", "C", "W", "W", "W", "W", "W", "W", "Cu", "Cu", "Cu", "Cu", "Cu", "Cu", "Cu", "Cu", "Cu", "Cu", "Cu", "Cu", "Cu", "Cu", "Cu", "Cu", "Cu", "Cu", "Cu", "Cu", "Cu", "Cu", "Cu", "Cu"], "positions_angstrom": [[2.958, -2.113, 15.531], [6.829, -0.465, 15.537], [1.056, -1.268, 15.668], [4.92, -1.349, 15.71], [3.694, -3.935, 14.908], [7.549, -3.87, 14.848], [1.757, -4.755, 14.658], [5.583, -3.063, 14.671], [4.417, -0.392, 13.85], [0.568, -2.227, 13.806], [3.267, -3.024, 12.91], [7.088, -4.784, 12.89], [2.035, -0.41, 11.997], [5.87, -2.193, 12.0], [3.957, -1.281, 11.964], [0.119, -1.322, 11.944], [6.634, -3.901, 11.031], [2.797, -3.893, 11.039], [4.708, -4.764, 11.025], [0.871, -3.036, 11.015], [7.377, -0.422, 10.085], [3.537, -2.176, 10.085], [6.082, -3.032, 9.182], [2.242, -4.761, 9.183], [4.942, -0.327, 8.243], [1.103, -2.272, 8.242], [6.859, -1.285, 8.284], [3.019, -1.313, 8.284], [3.2, -4.058, 5.502], [7.039, -3.735, 5.5], [0.01, -4.768, 7.279], [3.85, -3.025, 7.279], [2.428, -0.471, 6.526], [6.268, -2.126, 6.526], [1.415, -3.071, 5.757], [5.256, -4.722, 5.756], [5.742, -4.182, 17.482], [3.137, -4.119, 17.412], [8.29, -4.165, 17.397], [5.641, -6.852, 17.53], [3.192, -6.719, 17.876], [8.345, -6.797, 17.54], [7.014, -5.482, 19.197], [4.489, -5.402, 19.31], [1.857, -5.394, 19.299], [7.014, -2.886, 19.233], [4.478, -2.93, 19.305], [1.853, -2.909, 19.275], [5.731, -4.165, 20.997], [3.172, -4.165, 20.997], [8.291, -4.165, 20.997], [5.731, -6.762, 20.997], [3.172, -6.762, 20.997], [8.291, -6.762, 20.997], [7.011, -5.464, 22.777], [4.452, -5.464, 22.777], [1.892, -5.464, 22.777], [7.011, -2.866, 22.777], [4.452, -2.866, 22.777], [1.892, -2.866, 22.777]]}, "run_times": ["search of a film's placings with PET-MAD (60 atoms): 43 s on 16 vCPUs (Intel Xeon).", "r²SCAN+rVV10 relaxation of a slab, 5 runs (24 to 60 atoms): 25 to 126 s each on 16 vCPUs (AMD EPYC)."]}